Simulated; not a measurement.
{"series": "on amorphous SiO₂ with 4.1 OH per nm²: AlMe₂(OiPr) monomer loses one Me after another, the first as it arrives from the gas", "what_changes": "the number of ligands already lost", "about": "These values are gathered from the members' own records, and the series may have further members that aren't given here. A pair of members is compared in the methods that have both. The methods disagree on it if two put it in opposite orders, each by more than any stated margin, and it's otherwise too close to tell if one is within that margin. Signs are counted likewise. A percentage is null where the mean size is within the margin. Agreement between methods doesn't show that they're right.", "quantities": [{"quantity": "the barrier from the lowest earlier minimum on the surface to the saddle, in eV", "methods_and_checks": ["Plane-wave PAW DFT on slabs in the DFT code, with no zero-point terms. A learned potential proposed the structures, r²SCAN+rVV10 converged them, and any other method is a single point on those. This sort of step missed our check against measurements. Against 4 measured apparent activation energies, of silanes with silica's OH and of water with Al–CH₃, with zero-point terms added, r²SCAN+rVV10 was off by 0.27 eV on average (31% of their mean size), and too low in 2. On the same structures the error was 0.26 eV (30%) in HSE06-D3(BJ), 0.28 eV (33%) in rev-vdW-DF2, 0.48 eV (56%) in RPBE. Of 5 differences over 0.3 eV between those cases, r²SCAN+rVV10 had the right sign in 3, and was off by 0.45 eV (55%) on average. One reference was measured in supercritical CO₂, and one is our slope through two measured rates. No barrier of a metal precursor, or on a nitride, was checked. As a rough test of energies, one molecule's ligand exchanges in r²SCAN+rVV10 released this share of a whole cycle's measured heat, which includes the film's condensation: 72% for Al₂O₃. RPBE has no dispersion term, so can put a state that dispersion binds, as it does a large adsorbed molecule, far too high. The methods' agreement is therefore also counted without it. A value “on a cluster” is a hybrid's on the slab, corrected to the named method on a cluster that is cut from it, and so isn't independent of that hybrid's."], "members": [{"member": "0", "note": "Its own record lists a doubt. It lies at whichever site of one amorphous patch its own search chose, so a difference from another member can be that of their sites.", "r²SCAN+rVV10": 0.63, "CCSD(T) on a cluster": 0.82, "HSE06-D3(BJ)": 0.72, "rev-vdW-DF2": 0.62, "RPBE": 0.09, "ωB97M-V": 0.84}, {"member": "1", "note": "Its own record lists a doubt. Its first exchange was kept to paired silanols, and so may be at another site than that exchange's own record has. Its path starts with a bond already parted, so its barrier may be only a later part's. It lies at whichever site of one amorphous patch its own search chose, so a difference from another member can be that of their sites.", "r²SCAN+rVV10": 0.87, "CCSD(T) on a cluster": 1.0, "HSE06-D3(BJ)": 0.97, "rev-vdW-DF2": 0.92, "RPBE": 1.08, "ωB97M-V": 0.98}], "agreement": {"margin": 0.03, "all methods but CCSD(T) on a cluster and RPBE": {"on_each_member's_sign": {"agree": 2, "disagree": 0}, "on_each_pair's_order": {"agree": 1, "disagree": 0}}, "all methods": {"on_each_member's_sign": {"agree": 2, "disagree": 0}, "on_each_pair's_order": {"agree": 1, "disagree": 0}}, "HSE06-D3(BJ) against r²SCAN+rVV10": {"on_each_member's_sign": {"agree": 2, "disagree": 0}, "on_each_pair's_order": {"agree": 1, "disagree": 0}, "mean_difference": 0.095, "mean_absolute_difference_as_percent_of_the_mean_size": 12.7, "mean_absolute_difference_in_changes_between_members_as_percent_of_their_mean_size": 4.2}, "rev-vdW-DF2 against r²SCAN+rVV10": {"on_each_member's_sign": {"agree": 2, "disagree": 0}, "on_each_pair's_order": {"agree": 1, "disagree": 0}, "mean_difference": 0.02, "mean_absolute_difference_as_percent_of_the_mean_size": 4.0, "mean_absolute_difference_in_changes_between_members_as_percent_of_their_mean_size": 25.0}, "ωB97M-V against r²SCAN+rVV10": {"on_each_member's_sign": {"agree": 2, "disagree": 0}, "on_each_pair's_order": {"agree": 1, "disagree": 0}, "mean_difference": 0.16, "mean_absolute_difference_as_percent_of_the_mean_size": 21.3, "mean_absolute_difference_in_changes_between_members_as_percent_of_their_mean_size": 41.7}, "CCSD(T) on a cluster against r²SCAN+rVV10": {"on_each_member's_sign": {"agree": 2, "disagree": 0}, "on_each_pair's_order": {"agree": 1, "disagree": 0}, "mean_difference": 0.16, "mean_absolute_difference_as_percent_of_the_mean_size": 21.3, "mean_absolute_difference_in_changes_between_members_as_percent_of_their_mean_size": 25.0}, "RPBE against r²SCAN+rVV10": {"on_each_member's_sign": {"agree": 2, "disagree": 0}, "on_each_pair's_order": {"agree": 1, "disagree": 0}, "mean_difference": -0.165, "mean_absolute_difference_as_percent_of_the_mean_size": 50.0, "mean_absolute_difference_in_changes_between_members_as_percent_of_their_mean_size": 312.5}}}, {"quantity": "the largest rise on the whole way from the reactants to the products, any desorption included, in eV", "methods_and_checks": ["Plane-wave PAW DFT on slabs in the DFT code, with no zero-point terms. A learned potential proposed the structures, r²SCAN+rVV10 converged them, and any other method is a single point on those. This sort of step missed our check against measurements. Against 4 measured apparent activation energies, of silanes with silica's OH and of water with Al–CH₃, with zero-point terms added, r²SCAN+rVV10 was off by 0.27 eV on average (31% of their mean size), and too low in 2. On the same structures the error was 0.26 eV (30%) in HSE06-D3(BJ), 0.28 eV (33%) in rev-vdW-DF2, 0.48 eV (56%) in RPBE. Of 5 differences over 0.3 eV between those cases, r²SCAN+rVV10 had the right sign in 3, and was off by 0.45 eV (55%) on average. One reference was measured in supercritical CO₂, and one is our slope through two measured rates. No barrier of a metal precursor, or on a nitride, was checked. As a rough test of energies, one molecule's ligand exchanges in r²SCAN+rVV10 released this share of a whole cycle's measured heat, which includes the film's condensation: 72% for Al₂O₃. RPBE has no dispersion term, so can put a state that dispersion binds, as it does a large adsorbed molecule, far too high. The methods' agreement is therefore also counted without it. A value “on a cluster” is a hybrid's on the slab, corrected to the named method on a cluster that is cut from it, and so isn't independent of that hybrid's."], "members": [{"member": "0", "note": "Its own record lists a doubt. It lies at whichever site of one amorphous patch its own search chose, so a difference from another member can be that of their sites.", "r²SCAN+rVV10": 0.63, "CCSD(T) on a cluster": 0.82, "HSE06-D3(BJ)": 0.72, "rev-vdW-DF2": 0.62, "RPBE": 0.09, "ωB97M-V": 0.84}, {"member": "1", "note": "Its own record lists a doubt. Its first exchange was kept to paired silanols, and so may be at another site than that exchange's own record has. Its path starts with a bond already parted, so its barrier may be only a later part's. It lies at whichever site of one amorphous patch its own search chose, so a difference from another member can be that of their sites.", "r²SCAN+rVV10": 0.87, "CCSD(T) on a cluster": 1.0, "HSE06-D3(BJ)": 0.97, "rev-vdW-DF2": 0.92, "RPBE": 1.08, "ωB97M-V": 0.98}], "agreement": {"margin": 0.03, "all methods but CCSD(T) on a cluster and RPBE": {"on_each_member's_sign": {"agree": 2, "disagree": 0}, "on_each_pair's_order": {"agree": 1, "disagree": 0}}, "all methods": {"on_each_member's_sign": {"agree": 2, "disagree": 0}, "on_each_pair's_order": {"agree": 1, "disagree": 0}}, "HSE06-D3(BJ) against r²SCAN+rVV10": {"on_each_member's_sign": {"agree": 2, "disagree": 0}, "on_each_pair's_order": {"agree": 1, "disagree": 0}, "mean_difference": 0.095, "mean_absolute_difference_as_percent_of_the_mean_size": 12.7, "mean_absolute_difference_in_changes_between_members_as_percent_of_their_mean_size": 4.2}, "rev-vdW-DF2 against r²SCAN+rVV10": {"on_each_member's_sign": {"agree": 2, "disagree": 0}, "on_each_pair's_order": {"agree": 1, "disagree": 0}, "mean_difference": 0.02, "mean_absolute_difference_as_percent_of_the_mean_size": 4.0, "mean_absolute_difference_in_changes_between_members_as_percent_of_their_mean_size": 25.0}, "ωB97M-V against r²SCAN+rVV10": {"on_each_member's_sign": {"agree": 2, "disagree": 0}, "on_each_pair's_order": {"agree": 1, "disagree": 0}, "mean_difference": 0.16, "mean_absolute_difference_as_percent_of_the_mean_size": 21.3, "mean_absolute_difference_in_changes_between_members_as_percent_of_their_mean_size": 41.7}, "CCSD(T) on a cluster against r²SCAN+rVV10": {"on_each_member's_sign": {"agree": 2, "disagree": 0}, "on_each_pair's_order": {"agree": 1, "disagree": 0}, "mean_difference": 0.16, "mean_absolute_difference_as_percent_of_the_mean_size": 21.3, "mean_absolute_difference_in_changes_between_members_as_percent_of_their_mean_size": 25.0}, "RPBE against r²SCAN+rVV10": {"on_each_member's_sign": {"agree": 2, "disagree": 0}, "on_each_pair's_order": {"agree": 1, "disagree": 0}, "mean_difference": -0.165, "mean_absolute_difference_as_percent_of_the_mean_size": 50.0, "mean_absolute_difference_in_changes_between_members_as_percent_of_their_mean_size": 312.5}}}, {"quantity": "the reaction energy, in eV", "methods_and_checks": ["Plane-wave PAW DFT on slabs in the DFT code, with no zero-point terms. A learned potential proposed the structures, r²SCAN+rVV10 converged them, and any other method is a single point on those. This sort of step missed our check against measurements. Against 4 measured apparent activation energies, of silanes with silica's OH and of water with Al–CH₃, with zero-point terms added, r²SCAN+rVV10 was off by 0.27 eV on average (31% of their mean size), and too low in 2. On the same structures the error was 0.26 eV (30%) in HSE06-D3(BJ), 0.28 eV (33%) in rev-vdW-DF2, 0.48 eV (56%) in RPBE. Of 5 differences over 0.3 eV between those cases, r²SCAN+rVV10 had the right sign in 3, and was off by 0.45 eV (55%) on average. One reference was measured in supercritical CO₂, and one is our slope through two measured rates. No barrier of a metal precursor, or on a nitride, was checked. As a rough test of energies, one molecule's ligand exchanges in r²SCAN+rVV10 released this share of a whole cycle's measured heat, which includes the film's condensation: 72% for Al₂O₃. RPBE has no dispersion term, so can put a state that dispersion binds, as it does a large adsorbed molecule, far too high. The methods' agreement is therefore also counted without it. A value “on a cluster” is a hybrid's on the slab, corrected to the named method on a cluster that is cut from it, and so isn't independent of that hybrid's."], "members": [{"member": "0", "note": "Its own record lists a doubt. It lies at whichever site of one amorphous patch its own search chose, so a difference from another member can be that of their sites.", "r²SCAN+rVV10": -3.2, "CCSD(T) on a cluster": -3.14, "HSE06-D3(BJ)": -3.07, "rev-vdW-DF2": -2.92, "RPBE": -2.12, "ωB97M-V": -3.08}, {"member": "1", "note": "Its own record lists a doubt. Its first exchange was kept to paired silanols, and so may be at another site than that exchange's own record has. Its path starts with a bond already parted, so its barrier may be only a later part's. It lies at whichever site of one amorphous patch its own search chose, so a difference from another member can be that of their sites.", "r²SCAN+rVV10": -0.2, "HSE06-D3(BJ)": -0.12, "rev-vdW-DF2": -0.14, "RPBE": -0.32, "ωB97M-V": -0.21}], "agreement": {"margin": 0.03, "all methods but CCSD(T) on a cluster and RPBE": {"on_each_member's_sign": {"agree": 2, "disagree": 0}, "on_each_pair's_order": {"agree": 1, "disagree": 0}}, "all methods": {"on_each_member's_sign": {"agree": 2, "disagree": 0}, "on_each_pair's_order": {"agree": 1, "disagree": 0}}, "HSE06-D3(BJ) against r²SCAN+rVV10": {"on_each_member's_sign": {"agree": 2, "disagree": 0}, "on_each_pair's_order": {"agree": 1, "disagree": 0}, "mean_difference": 0.105, "mean_absolute_difference_as_percent_of_the_mean_size": 6.2, "mean_absolute_difference_in_changes_between_members_as_percent_of_their_mean_size": 1.7}, "rev-vdW-DF2 against r²SCAN+rVV10": {"on_each_member's_sign": {"agree": 2, "disagree": 0}, "on_each_pair's_order": {"agree": 1, "disagree": 0}, "mean_difference": 0.17, "mean_absolute_difference_as_percent_of_the_mean_size": 10.0, "mean_absolute_difference_in_changes_between_members_as_percent_of_their_mean_size": 7.3}, "ωB97M-V against r²SCAN+rVV10": {"on_each_member's_sign": {"agree": 2, "disagree": 0}, "on_each_pair's_order": {"agree": 1, "disagree": 0}, "mean_difference": 0.055, "mean_absolute_difference_as_percent_of_the_mean_size": 3.8, "mean_absolute_difference_in_changes_between_members_as_percent_of_their_mean_size": 4.3}, "RPBE against r²SCAN+rVV10": {"on_each_member's_sign": {"agree": 2, "disagree": 0}, "on_each_pair's_order": {"agree": 1, "disagree": 0}, "mean_difference": 0.48, "mean_absolute_difference_as_percent_of_the_mean_size": 35.3, "mean_absolute_difference_in_changes_between_members_as_percent_of_their_mean_size": 40.0}}}]}